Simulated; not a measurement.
{"formula": "Cu2Mg7O9", "space_group": "P-1", "property": "electronic permittivity and Born charges", "method": {"name": "HSE06 perturbation theory, with the ions held, on the structure from r²SCAN, in its magnetic order", "program": "dft", "known_error": "In our tests of HSE06 on 15 magnetic insulators, beside four in which it gave no value or didn't finish, the electronic permittivity was typically 6% from the measured one, and no crystal's mean error was much over 10%, except in two compounds of Eu, whose values were 20 and 51% too high."}, "notes": ["The indices and the reflectance, at normal incidence, hold well below the gap and above the vibrations, and the polarisability is by Clausius and Mossotti's relation. A single permittivity is a mean over directions, and the single index and the reflectance follow from the mean electronic permittivity. The principal indices are listed lowest first, and the birefringence is their spread.", "Tensors have x along a and y in the plane of a and b, and a Born tensor is that of the atom at its site's listed position, with a row for each direction of the field. An element's sites are numbered in the structure's order.", "The structure's stability wasn't tested in HSE06.", "The remaining notes are on the crystal's structure and ground state.", "r²SCAN can choose the wrong magnetic order, or give one to a crystal that really has none."], "caution": "Some of these results are doubtful; see the notes after them.", "values": {"electronic_permittivity": 3.49, "refractive_index": 1.87, "principal_refractive_indices": [1.8, 1.884, 1.919], "birefringence": 0.119, "reflectance_below_the_gap": 0.092, "electronic_polarisability_Å3_per_formula_unit": 18.3, "electronic_permittivity_tensor": [[3.37, 0.12, -0.09], [0.12, 3.5, 0.12], [-0.09, 0.12, 3.6]], "born_charges_e": [{"site": "Cu", "mean": 1.95, "tensor": [[1.95, 0.12, -0.1], [0.17, 1.87, 0.15], [-0.13, 0.15, 2.03]]}, {"site": "Mg1", "mean": 2.14, "tensor": [[2.04, 0.16, -0.07], [0.08, 2.36, -0.19], [-0.04, -0.07, 2.02]]}, {"site": "Mg2", "mean": 2.08, "tensor": [[2.04, 0, -0.08], [0, 1.91, -0.09], [-0.03, -0.18, 2.28]]}, {"site": "Mg3", "mean": 2.11, "tensor": [[2.02, 0.04, 0.05], [-0.01, 2.3, 0.12], [0.03, 0.18, 2.02]]}, {"site": "Mg4", "mean": 1.96, "tensor": [[2.03, -0.05, 0.03], [-0.03, 1.93, -0.03], [0.02, -0.06, 1.92]]}, {"site": "O1", "mean": -1.93, "tensor": [[-1.71, 0.1, -0.07], [0.07, -1.86, -0.42], [-0.04, -0.41, -2.21]]}, {"site": "O2", "mean": -2.05, "tensor": [[-2.02, -0.04, -0.01], [0.01, -2.12, -0.02], [0, 0.06, -2.02]]}, {"site": "O3", "mean": -2.06, "tensor": [[-1.85, 0.03, -0.01], [0.04, -2.08, -0.25], [-0.03, -0.32, -2.26]]}, {"site": "O4", "mean": -2.04, "tensor": [[-2.18, -0.08, 0.11], [-0.11, -1.9, 0.17], [0.12, 0.32, -2.05]]}, {"site": "O5", "mean": -2.05, "tensor": [[-2.16, -0.14, 0.08], [-0.16, -2.16, 0.25], [0.07, 0.1, -1.82]]}]}, "structure": {"cell": {"a": 3.015, "b": 7.309, "c": 7.769, "alpha": 90.78, "beta": 98.83, "gamma": 93.35}, "sites": [["Cu", "2i", 0.1089, 0.6661, 0.2222], ["Mg", "1a", 0, 0, 0], ["Mg", "2i", 0.2341, 0.3334, 0.4474], ["Mg", "2i", 0.337, 0.0022, 0.6701], ["Mg", "2i", 0.4321, 0.6674, 0.8875], ["O", "1c", 0, 0.5, 0], ["O", "2i", 0.122, 0.1654, 0.2243], ["O", "2i", 0.2166, 0.8338, 0.442], ["O", "2i", 0.2824, 0.5081, 0.6632], ["O", "2i", 0.4987, 0.838, 0.1052]], "relaxed_in": "r²SCAN", "starting_structure": "a calculated one from the Alexandria database"}, "ground_state": {"method": "r²SCAN", "program": "dft", "energy_above_hull_meV_per_atom": 47, "magnetic_order": "antiferromagnetic"}, "notes_on_the_results": {"notes": ["Where the gap without exact exchange is narrow or closed, as it is here, HSE06's electronic permittivity can be far off.", "The remaining notes are on the crystal's structure and ground state.", "The crystal's relaxation began in space group C2/m with 18 atoms in the primitive cell, and didn't keep that symmetry.", "Against the structure on which the magnetic orders were first compared, the lowest one's relaxation strains the crystal by up to 4.7% and shifts atoms by up to 0.16 Å.", "Without a U, the gap in r²SCAN of a compound with moments on an open d shell can be several times too narrow."]}, "run_times": {"this_property": ["HSE06 single point (18 atoms, 48 k-points, spin-polarised): 71 s on 16 vCPUs (AMD EPYC).", "HSE06 DFPT permittivity and Born charges with their ground state (18 atoms, 48 k-points, spin-polarised): 18 min on 32 vCPUs (AMD EPYC).", "Together these used 9.8 vCPU-hours."]}}